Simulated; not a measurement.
{"formula": "Np2O5Cl4", "space_group": "P-1", "property": "electric field gradients and quadrupole couplings", "method": {"name": "r²SCAN+rVV10", "program": "dft", "known_error": "In our tests on 74 crystals, 83 quadrupole couplings of various elements lay typically 10% from the measured ones, and within 25% four times in five, though small ones can be far off."}, "notes": ["The gradients are for atoms at rest. Vzz is the tensor's principal value of largest size. A coupling is the size of eQVzz/h, for the isotope's tabulated quadrupole moment Q (Stone, IAEA, INDC(NDS)-0833, 2021). A site's number counts its element's sites in the structure's order. The gradients are calculated with harder PAW data than usual, which can change the gradients at elements other than Np by about a tenth.", "Spin–orbit coupling is left out, which can move the gradients at and beside Np. In our tests it moved some heavy elements' by next to nothing, and Bi's in Bi₂Se₃ by over half.", "The remaining notes are on the crystal's structure and ground state.", "Where empty 5f levels set the gap, that in r²SCAN+rVV10 can be far narrower than a hybrid functional's, and we haven't tested it against measurement.", "With spin–orbit coupling a gap in r²SCAN+rVV10 is usually too narrow, so it needn't be nearer the real one than the gap without."], "caution": "Some of these results are doubtful; see the notes after them.", "structure": {"cell": {"a": 5.128, "b": 6.628, "c": 7.659, "alpha": 71.84, "beta": 77.55, "gamma": 85.03}, "sites": [["Np", "2i", 0.091, 0.8927, 0.2639], ["O", "1a", 0, 0, 0], ["O", "2i", 0.194, 0.2585, 0.6407], ["O", "2i", 0.3741, 0.047, 0.191], ["Cl", "2i", 0.1864, 0.792, 0.616], ["Cl", "2i", 0.3479, 0.5813, 0.1893]], "relaxed_in": "r²SCAN+rVV10", "starting_structure": "a calculated one from the Alexandria database"}, "values": {"sites": {"Np": {"Vzz_1e21_V_per_m2": 125, "asymmetry": 0.16, "Vzz_axis": "towards a neighbouring O"}, "O1": {"Vzz_1e21_V_per_m2": 2.61, "asymmetry": 0.95, "isotope": "17O", "quadrupole_coupling_size_MHz": 1.62, "highest_NQR_line_MHz": 0.431}, "O2": {"Vzz_1e21_V_per_m2": 0.85, "asymmetry": 0.45, "isotope": "17O", "quadrupole_coupling_size_MHz": 0.529, "highest_NQR_line_MHz": 0.153}, "O3": {"Vzz_1e21_V_per_m2": 0.92, "asymmetry": 0.43, "isotope": "17O", "quadrupole_coupling_size_MHz": 0.569, "highest_NQR_line_MHz": 0.165}, "Cl1": {"Vzz_1e21_V_per_m2": -11.9, "asymmetry": 0.32, "isotope": "35Cl", "quadrupole_coupling_size_MHz": 23.4, "highest_NQR_line_MHz": 11.9}, "Cl2": {"Vzz_1e21_V_per_m2": 5.66, "asymmetry": 0.92, "isotope": "35Cl", "quadrupole_coupling_size_MHz": 11.2, "highest_NQR_line_MHz": 6.32}}}, "ground_state": {"method": "r²SCAN+rVV10", "program": "dft", "energy_above_hull_meV_per_atom": 104, "magnetic_order": "none"}, "notes_on_the_results": {"notes": ["Where the asymmetry is near 1, Vzz's sign and axis say little.", "The remaining notes are on the crystal's structure and ground state.", "The crystal's relaxation moved far from the starting structure."]}, "run_times": {"this_property": ["r²SCAN+rVV10 single point with electric field gradients (11 atoms, 180 k-points, 800 eV cutoff): 66 s on 16 vCPUs (Intel Xeon)."]}}